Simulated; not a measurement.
{"formula": "AgV(SO4)2", "space_group": "R-3", "property": "magnetocrystalline anisotropy and orbital moments", "method": {"name": "r²SCAN with spin–orbit coupling, in the projected form, by second variation", "program": "dft", "known_error": "Our tests hardly cover such a crystal, and so don't give its error. r²SCAN has no unique form for spins that can tilt. On 60 random magnets with small cells, in the DFT code but with older PAW data and coarser k-meshes, the spin–orbit part in its multicollinear form, which we trust less, differed from the projected form's by a median of 21%, and had the other sign for 6. In the projected form, second variation came within 10% of self-consistent runs for 56 of the 58 of those that had both."}, "notes": ["These values belong to the calculated collinear order, which may well not be the real one, and another order would have others.", "The anisotropy is for 0 K, and includes the dipolar energy. We haven't tested the orbital moments against measurements.", "The remaining notes are on the crystal's structure and ground state.", "In our tests on oxides, the gap in r²SCAN with a U missed measured ones by 0.5 eV on average, and was about as often too wide as too narrow.", "r²SCAN+U can choose the wrong magnetic order, or give one to a crystal that really has none."], "caution": "Some of these results are doubtful; see the notes after them.", "values": {"anisotropy_constant_MJ_per_m3": -0.13, "anisotropy_energy_meV_per_magnetic_atom": -0.11, "easy_plane_at_right_angles_to": "c", "direction_is_clear_of_the_known_error": null, "spin_magnetisation_T": 0.16, "orbital_moments_μB": {"spins along c": {"V": -0.026}, "spins along a": {"V": -0.033}}}, "structure": {"cell": {"a": 4.747, "c": 21.765}, "sites": [["Ag", "3a", 0, 0, 0], ["V", "3b", 0, 0, 0.5], ["S", "6c", 0, 0, 0.2451], ["O", "6c", 0, 0, 0.3118], ["O", "18f", 0.0215, 0.305, 0.2216]], "relaxed_in": "r²SCAN+U (U = 1 eV on V)", "starting_structure": "a calculated one from the Alexandria database"}, "ground_state": {"method": "r²SCAN+U", "program": "dft", "energy_above_hull_meV_per_atom": 7, "magnetic_order": "ferromagnetic", "kind_of_order_is_decided_in_this_method": false}, "notes_on_the_results": {"notes": ["These values may be far off, even in sign, since it is an insulator whose V has 2 of one spin's d orbitals, and none of the other's, over 80% full.", "Spin–orbit coupling is added to the collinear state by second variation. In r²SCAN the spin moments within atomic spheres are V 1.56 μB. This calculation leaves out the U, so its moments and gap differ from the ground state's. Without spin–orbit coupling, and on a rough k-mesh, the gap is about 1.1 eV.", "The spins come out lying in the plane at right angles to c. Along c they cost 0.113 meV per magnetic atom more, so K = −0.128 MJ/m³. In our tests on insulators semilocal functionals have missed by as much as this K, so which direction is easiest is in some doubt.", "In meV per magnetic atom, the energy along a less that along c is made of −0.105 from spin–orbit coupling in second variation and −0.008 from the dipolar fields between the atoms (without a sample's shape). Half the change in each element's spin–orbit energy is Ag +0.000, V −0.102, S +0.002, O −0.004. That splits what two elements cause together equally between them, and would add up to the first part if second order were exact.", "Orbital moments are means over a site's atoms, projected on orthogonalised (Löwdin) atomic orbitals, in second variation, and positive where parallel to the atom's spin.", "The anisotropy field 2|K|/M would be 1.95 T, but no field, magnetic hardness or energy product is given as a value where μ₀M is under 0.2 T.", "The dipolar part is summed over the spin density of the run without spin–orbit coupling. It leaves out each atom's field on itself, taking an atom to be all the points that lie nearest to it. With touching spheres as the atoms, it would be −0.012 meV per magnetic atom, in place of −0.008.", "In its projected form, r²SCAN sees the spin density only along the direction that is being tested, so a tilt of the spins away from that direction has no exchange field.", "The finest k-mesh has 648 points, with a smearing of 0.05 eV. The directions are compared by their free energies at that smearing. The PAW data and the cutoff, of 594 eV, are the defaults of the DFT code.", "The remaining notes are on the crystal's structure and ground state.", "The crystal lies 7 meV per atom above another structure of this formula, one from the Materials Project in space group C2/m.", "The magnetic order is undecided, since the lowest states are too close to rank with confidence."]}, "run_times": {"this_property": ["r²SCAN single point (12 atoms, 81 k-points, spin-polarised): 10 s on 4 vCPUs (Intel Xeon).", "NumPy and SciPy, dipolar sum over the spin density: 6 s on 4 vCPUs (Intel Xeon).", "r²SCAN single point with force-theorem magnetic anisotropy, continued from the converged state, 2 runs (12 atoms, 81 k-points, spin-polarised): 35 s and 75 s (648-point k-mesh for the non-self-consistent bands) on 4 vCPUs (Intel Xeon).", "Together these used 8.4 vCPU-minutes."]}}